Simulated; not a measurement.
{"formula": "CuMnBr3", "space_group": "P2_1/m", "property": "magnetic ground state among collinear orders", "method": {"name": "r²SCAN+U+rVV10 (U = 1.7 eV on Mn)", "program": "dft", "known_error": "On oxides and halides with a U in our tests, it told rightly whether a magnet has a net moment or is an antiferromagnet in 158 of 184, missed measured ordered moments by 0.3 μB on average, and gave an order to 10 of 11 that really have none. Its competing phases and elements may have used any of our builds. Put on one zero, their energies agreed within 0.13 meV per atom in nine of ten, but about one magnetic run in fifty ended in another state."}, "notes": ["The moments are spins alone, and a site's is that within a sphere whose radius is about 0.4 of its atom's shortest bond.", "A label such as Br1 counts that element's sites, in the structure's order.", "r²SCAN binds monovalent Cu in halides too weakly against divalent Cu and the metal, by 0.3 to 0.5 eV for each Cu atom in our tests against measurement. So it makes the real CuCl, CuBr and CuI unstable, and halides with less Cu too stable.", "In our tests on five chlorides and bromides, the gap in r²SCAN with a U was up to 1.5 eV too narrow."], "caution": "Some of these results are doubtful; see the notes after them.", "structure": {"cell": {"a": 6.693, "b": 3.891, "c": 9.446, "beta": 88.54}, "sites": [["Cu", "2e", -0.0829, 0.25, 0.0719], ["Mn", "2e", 0.5675, 0.25, 0.6702], ["Br", "2e", 0.2615, 0.25, 0.493], ["Br", "2e", 0.5693, 0.25, 0.1626], ["Br", "2e", 0.9243, 0.25, 0.8132]], "relaxed_in": "r²SCAN+U+rVV10 (U = 1.7 eV on Mn)", "starting_structure": "a calculated one from the Alexandria database"}, "values": {"magnetic_order": "antiferromagnetic", "kind_of_order_is_decided_in_this_method": true, "net_moment_μB_per_formula_unit": 0.0, "site_moments_μB": {"Mn": [4.54, -4.54], "Br1": [0.06, -0.06], "Br2": [0.04, -0.04]}, "list_of_orders": [{"order": "the ground state's order (spins opposed in none of the Mn–Mn pairs at 3.89 Å, all at 6.57 Å, all at 6.69 Å and none at 6.73 Å)", "energy_meV_per_magnetic_atom": -1.3}, {"order": "spins opposed in none of the Mn–Mn pairs at 3.89 Å, none at 6.57 Å, all at 6.69 Å and none at 6.73 Å", "energy_meV_per_magnetic_atom": -1.1}, {"order": "spins opposed in none of the Mn–Mn pairs at 3.89 Å, all at 6.57 Å, none at 6.69 Å and none at 6.73 Å", "energy_meV_per_magnetic_atom": -0.6}, {"order": "spins opposed in half of the Mn–Mn pairs at 3.89 Å, all at 6.57 Å, all at 6.69 Å and all at 6.73 Å", "energy_meV_per_magnetic_atom": -0.1}, {"order": "parallel spins", "energy_meV_per_magnetic_atom": 0}]}, "ground_state": {"method": "r²SCAN+U+rVV10", "program": "dft", "energy_above_hull_meV_per_atom": 34}, "notes_on_the_results": {"notes": ["By their coarse meshes of k-points, the list's energies can be several meV off.", "The crystal's relaxation moved far from the starting structure.", "The crystal's strongest bonds, judged by their lengths, formed layers before its relaxation, and now form a three-dimensional network.", "Spins are parallel out to 3.89 Å, and opposed in all of the Mn–Mn pairs at 6.57 Å and in all at 6.69 Å. The spins form (101) layers 2.6 to 2.9 Å apart, two up and two down.", "This is the lowest state found from 15 collinear starts. The list's distances and energies, per Mn, are from rougher runs with fewer k-points, on the structure relaxed from parallel spins. With the full k-points, and relaxed only where that promised a gain, this state lies 1.3 meV per Mn below parallel spins. Relaxing this order promised next to no gain, so its structure is the one to which the parallel start relaxed. The list leaves out further states, from +0.1 up."]}}